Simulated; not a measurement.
{"formula": "Cr4AuGaC2", "space_group": "P-6m2", "property": "Mössbauer parameters", "of": {"nucleus": "197Au"}, "method": {"name": "r²SCAN", "program": "dft", "known_error": "Those of linear gold(I) were 11 to 38% too small, and those of square-planar gold(III) up to 1.9 mm/s off, most of all where the measured one is near zero. These runs use the DFT code's usual PAW data, as the ground state did."}, "notes": ["The hyperfine field rests on the calculated magnetic order, leaves out its orbital and dipolar parts, which can be as large, and isn't given as a value. It has hardly been tested at this nucleus, and may be several times off.", "Spin–orbit coupling is left out, which can move the gradients at and beside Au. In our tests it moved some heavy elements' by next to nothing, and Bi's in Bi₂Se₃ by over half.", "The gradients are those of the magnetic state, whose order, uneven filling of the orbitals or slight distortion can give a site a gradient or an asymmetry that the structure's symmetry forbids.", "The line was fitted to shifts from −1.47 to +2.45 mm/s, so one outside that range may be further off.", "The remaining notes are on the crystal's structure and ground state.", "r²SCAN puts the magnetic metals Cr, Fe and Co too low in energy beside many of their compounds, so one that has been made can seem unstable, most of all where that element is among its competing phases.", "r²SCAN can give a metal moments that are too large, or that the real one lacks, and can choose the wrong order."], "structure": {"cell": {"a": 2.973, "c": 12.735}, "sites": [["Cr", "2g", 0, 0, 0.336], ["Cr", "2h", "1/3", "2/3", 0.1737], ["Au", "1a", 0, 0, 0], ["Ga", "1d", "1/3", "2/3", 0.5], ["C", "2i", "2/3", "1/3", 0.2548]], "relaxed_in": "r²SCAN", "starting_structure": "a calculated one from the Open Quantum Materials Database"}, "values": {"sites": {"Au": {"isomer_shift_mm_per_s": null, "quadrupole_splitting_mm_per_s": -2.0, "Vzz_1e21_V_per_m2": -18.9, "asymmetry": 0, "Vzz_axis": "along c", "contact_hyperfine_field_T": null}}}, "ground_state": {"method": "r²SCAN", "program": "dft", "energy_above_hull_meV_per_atom": 48, "magnetic_order": "ferrimagnetic", "kind_of_order_is_decided_in_this_method": false}, "notes_on_the_results": {"notes": ["The parameters are for atoms at rest. Velocities are for the γ ray of 77.3 keV. The splitting has the sign of eQVzz, for the ground level's tabulated quadrupole moment Q of +547 mb (Stone, IAEA, INDC(NDS)-0833, 2021).", "At Au the isomer shift comes out as +2.64 mm/s.", "At Au the calculation gives a contact hyperfine field of −84.1 T, counted as positive along the crystal's net spin moment.", "By Löwdin's projections in the DFT code, Au's d orbitals hold 9.65 electrons, and dxy + dx²−y² − (dxz + dyz)/2 − dz² is +0.08, with z along the axis of Vzz. These counts move charge from anions to cations, so they compare only between sites with like neighbours, and to about 0.03 electron. A positive imbalance makes Vzz more positive, but uneven p orbitals, which aren't counted, often outweigh it.", "The isomer shift is against a source in Pt, from the density at the nucleus by a straight line that is fitted to the measured shifts of 12 sites. It misses those by nearly a fifth of their range, so the shift isn't given as a value."]}, "run_times": {"this_property": ["r²SCAN single point with electric field gradients (8 atoms, 5,103 k-points, spin-polarised): 3.0 min on 4 vCPUs (Intel Xeon).", "r²SCAN single point with electric field gradients on a coarser k-mesh as a check (8 atoms, 2,205 k-points, spin-polarised): 2.8 min on 4 vCPUs (Intel Xeon).", "r²SCAN single point (8 atoms, 1,156 k-points, spin-polarised): 1.9 min on 4 vCPUs (Intel Xeon).", "Together these used 31 vCPU-minutes."]}}